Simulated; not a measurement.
{"formula": "Hf2SnC", "space_group": "P6_3/mmc", "property": "the elastic constants, and the bulk, shear and Young's moduli", "method": {"name": "small strains, starting from the crystal as relaxed in optB88-vdW", "program": "VASP 6.6.1", "run_in": "optB88-vdW", "as_run": ["VASP strained the relaxed crystal, in optB88-vdW."], "in_general": "The cell is strained slightly along each independent direction, its atoms are relaxed, and the elastic constants are read from the stresses, in the ground state's own method and magnetic order. The moduli are Hill's means for a dense polycrystal at 0 K. They say how a perfect crystal gives at first, and nothing of when it yields or breaks. Our DFT code, VASP or ABINIT gives the forces and stresses, and our own scripts fit the constants to them. Outside our DFT code they also relax the atoms, and they correct VASP's stress for its cutoff."}, "notes": ["VASP strained the relaxed crystal, in optB88-vdW."], "values": {"bulk_modulus_in_GPa": 143, "shear_modulus_in_GPa": 87, "Young's_modulus_in_GPa": 216}, "structure": {"cell": {"a": 3.349, "c": 14.379}, "sites": [["Hf", "4f", "1/3", "2/3", 0.585], ["Sn", "2c", "1/3", "2/3", 0.25], ["C", "2a", 0, 0, 0]], "relaxed_in": "optB88-vdW", "starting_structure": "a calculated one from the Materials Project"}, "notes_on_the_results": {"notes": ["Elastic constants in GPa (atoms relaxed under strains of about 2%, x along a and y in the plane of a and b): C₁₁ = 245, C₁₂ = 72.1, C₁₃ = 99.6, C₃₃ = 254, C₄₄ = 95.9.", "A polycrystal, by Hill's mean: bulk modulus 143 GPa, shear modulus 86.6 GPa, Young's modulus 216 GPa, Poisson's ratio 0.25."]}, "run_times": {"this_calculation": ["The learned potential PET-OMat, finite-difference Hessian to precondition DFT's relaxation, 4 runs (8 atoms): 10 to 11 s each on 4 vCPUs (AMD EPYC), summing to 41 s.", "VASP, optB88-vdW relaxation in a fixed cell for the elastic constants, 4 runs (8 atoms, 2,000 k-points, 3 steps): 7.1 to 32 min each on 16 vCPUs, summing to 75 min.", "Together these used 20 vCPU-hours."]}}